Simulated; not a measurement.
{"formula": "PdNpI6", "space_group": "C2/m", "property": "refractive index and optical absorption", "method": {"name": "r²SCAN+rVV10 by independent particles, moved to HSE06's gap, without excitons, local fields, phonons or spin–orbit coupling", "program": "dft", "known_error": "We have no test on magnets, and in our tests on 54 other crystals with direct gaps over 1.2 eV, it missed the refractive index measured below the gap by 3% on average."}, "notes": ["Spin–orbit coupling, which is left out, splits a partly filled f shell, and may change the gap and this spectrum markedly.", "The onsets share the error of HSE06's gap. We have no test on such magnets, and in our tests on four magnetic dioxides of actinides HSE06 missed the measured gap by 0.3 eV on average.", "The remaining notes are on the crystal's structure and ground state.", "A partly filled 5f shell has several states in r²SCAN, and a calculation can end in one that is up to 0.1 eV per atom above the lowest, with another gap and another ranking of the magnetic orders.", "The ground state's moments on neptunium are the spins alone, without the orbital moments that spin–orbit coupling brings. The real moments on neptunium, and their order, may be quite different, or they may vanish.", "r²SCAN puts the filled 5f levels of neptunium too high and the empty ones too low, so the real gap may be much wider than r²SCAN's, as it was by 1.5 to 2 eV in our tests of three dioxides.", "With spin–orbit coupling a gap in r²SCAN+rVV10 is usually too narrow, so it needn't be nearer the real one than the gap without.", "r²SCAN+rVV10 can choose the wrong magnetic order, or give one to a crystal that really has none."], "caution": "The crystal's structure or ground state is in some doubt; see the notes after the results.", "values": {"refractive_index_at_long_wavelengths": 2.52, "electronic_permittivity": 6.37, "refractive_index_at_589_nm": 2.98, "refractive_index_at_589_nm_by_polarisation": {"nearly perpendicular to the bc plane": 2.85, "at 7° from b": 3.06, "at 9° from c": 3.08}, "birefringence_at_long_wavelengths": 0.046, "birefringence_at_589_nm": 0.228, "abbe_number": null, "onset_of_direct_absorption_at_1_per_μm_eV": 1.75, "onset_above_band_gap_eV": 0.16, "onset_of_direct_absorption_at_10_per_μm_eV": 1.9, "direct_absorption_at_589_nm_per_μm": 18, "efficiency_of_an_ideal_solar_cell_0.5_μm_thick_by_direct_absorption_percent": 25.4}, "structure": {"cell": {"a": 7.513, "b": 12.026, "c": 8.195, "beta": 122.33}, "sites": [["Pd", "2a", 0, 0, 0], ["Np", "2c", 0, 0, 0.5], ["I", "4i", 0.459, 0, 0.733], ["I", "8j", 0.0121, 0.1639, 0.2241]], "relaxed_in": "r²SCAN+rVV10", "starting_structure": "a calculated one from the Alexandria database"}, "ground_state": {"method": "r²SCAN+rVV10", "program": "dft", "energy_above_hull_meV_per_atom": 46, "magnetic_order": "antiferromagnetic"}, "notes_on_the_results": {"notes": ["Every transition is moved up by 0.66 eV, which makes the least direct gap 1.60 eV, as in HSE06. That is also its band gap, to within 0.02 eV.", "The transition across r²SCAN+rVV10's least direct gap is forbidden or nearly so: its Kane energy 2|p|²/m is under 0.01 eV. The first transition at that point whose mean Kane energy is 1 eV or more lies 3.02 eV higher.", "The polarisations' onsets lie close together: their spread, from where one reaches 1 per μm to where all do, is 0.08 eV.", "Up to 9 eV, the mean ε₂, smoothed by 0.1 eV, has 5 peaks, of which the lowest in energy and the most prominent are 5.9 at 2.2 eV, 4.6 at 3.5 eV, 5.2 at 4.7 eV and 5.4 at 8.3 eV.", "Light of 589 nm lies above the direct gap, so the index there is the real part of a complex one, which we haven't tested and which can change fast with the wavelength. The mean index doesn't rise from 656 nm to 486, where it is 3.47 and 2.29, so it has no Abbe number.", "Sunlight (AM1.5G) offers 25.8 mA/cm² above the band gap of 1.59 eV, of which a film 500 nm thick on a mirror, with no reflection at its front, absorbs 21.4. With only the radiative loss of a perfect absorber with that gap, a film's efficiency would be 25.4%.", "In a magnet one shift for all transitions is crude, and those within an ion's own shell, which colour many such crystals, are missing. Local fields would lower the index and the absorption most for light polarised perpendicular to its chains. With Np, spin–orbit coupling could lower the edge by anything from almost nothing to about 1.2 eV, and no value from this spectrum is corrected for that. If p, d or f levels of Np and I form a band edge, spin–orbit coupling mixes them, which can brighten a weak or forbidden transition, though not one that parity forbids. r²SCAN+rVV10 misplaces the f levels of Np, so the transitions from or to them are unreliable.", "The remaining notes are on the crystal's structure and ground state.", "Started from a learned potential's guess instead, DFT relaxes the crystal into another form, with space group C2/m and 39.31 Å³ per atom, which is 10 meV per atom lower, and which the energy above the hull doesn't count.", "The ground state's band edges weren't searched for again with spin–orbit coupling, so its gap with that may be too wide."]}, "run_times": {"this_property": ["HSE06 single point with band energies, 2 runs (16 atoms, 18 k-points, bands at 11 k-points, spin-polarised): 13 to 35 min each on 32 vCPUs.", "PBEsol+U single point, 2 runs (16 atoms, 4 k-points, spin-polarised): 32 s to 9.3 min each on 4 vCPUs (Intel Xeon).", "PBEsol+U search for the lowest filling of the orbitals (16 atoms, 4 k-points, spin-polarised, light settings): 6.3 min on 4 vCPUs (Intel Xeon).", "r²SCAN+rVV10 single point with independent-particle optics, 2 runs (16 atoms, 72 k-points, spin-polarised): 7.4 min (1 k-point for the optics, 63 empty bands) and 62 min (139 empty bands, k·p interpolation between the k-points) on 16 vCPUs (Intel Xeon).", "Together these used 45 vCPU-hours."]}}